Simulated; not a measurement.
{"material": "Fe(110) on Si₃N₄(0001) (α-silicon nitride structure)", "family": "metal films on covalent crystals", "design": {"metal": "Fe(110)", "substrate": "alpha-Si3N4(0001)"}, "interface": "Fe(110) on Si₃N₄(0001) (α-silicon nitride structure)", "metal_structure": "bcc", "model": "A clean film on a clean face, at 0 K. It is strained to a common cell with at least six of its atoms to a layer, and never to a smaller one or a multiple of that, even where the two lattices match, so it usually meets the face at many different sites. The work of adhesion is the work to part them, or twice the metal's surface energy if that is less. The contact angle follows from it by the Young–Dupré equation.", "method": "r²SCAN+rVV10 with PAW at 450 eV, in the DFT code. The learned potential PET-MAD searched for the face's reconstruction and the film's placing, and DFT relaxed the lowest that it found, with the ceramic's lower half held and the film's outer layers rigid. There is no dipole correction. Each material's crystal and surface energy, and an insulator's band edges, were calculated once beforehand, and aren't among this design's timed runs.", "check_against_measurements": {"summary": "This method failed its check. The work of adhesion was compared with published wetting, mostly read at second hand. Nearly all is of liquid drops, whose works were divided by 0.78, the median ratio of the liquids' measured tensions to the calculated surface energies. On 27 pairs, changes were 0.65 J/m² off, where 0.45 was allowed and predicting none gives 0.61, and the values were 0.7 J/m² too high on average, perhaps because the measured faces were oxidised. Changes of metal on one crystal were 0.44 off, against 0.70, and changes of crystal 0.92, against 0.36. The angle was not scored, and the height and the barrier are unchecked. Only six of the listed crystals were compared, and no film of Sb, Bi or a compound.", "properties": {}}, "warnings": ["PET-MAD has no spin and distorts iron films, so this placing is little better than random. A defect left in the film can lower the work by about 0.25 J/m².", "The pair was screened for reactions by a potential with no spin, which can miss this metal's."], "work_of_adhesion_J_per_m2": 2.64, "work_to_part_J_per_m2": 2.64, "work_to_part_before_sides_relax_J_per_m2": 4.43, "work_to_part_by_PET_MAD_J_per_m2": 2.76, "given_back_as_sides_relax_J_per_m2": {"film": 0.09, "ceramic": 1.7}, "contact_angle_degrees": 94, "metal_surface_energy_J_per_m2": 2.84, "ceramic_surface_energy_mean_of_both_faces_J_per_m2": 2.71, "first_layer_above_highest_ceramic_atom_angstrom": 1.41, "first_layer_to_nearest_ceramic_atom": {"Fe–N": {"least_angstrom": 1.92, "mean_angstrom": 2.3, "film_atoms": 18, "film_atoms_near_the_least": 12, "near_means_within_angstrom": 0.35}, "Fe–Si": {"least_angstrom": 2.25, "mean_angstrom": 2.64, "film_atoms": 18, "film_atoms_near_the_least": 10, "near_means_within_angstrom": 0.35}}, "in_the_top_angstrom_of_a_cell_of_the_bare_face": "4 N and 3 Si", "area_angstrom2": 103.8, "film_principal_strains": [0.0439, -0.0411], "angle_as_laid_between_film_shortest_in_plane_bond_and_face_shortest_repeat_degrees": 0.0, "k_mesh": [3, 2, 1], "electron_barrier_with_HSE06_edges_eV": 3.61, "ceramic_HSE06_gap_on_its_mesh_eV": 6.14, "barrier_range_over_the_middle_atoms_eV": 0.47, "barrier_definition": "The bulk's HSE06 conduction edge, lined up on the electrostatic potential at the slab's middle atoms, less the slab's r²SCAN+rVV10 Fermi level. The range is the span of those atoms' line-ups. That span is between single sites of a thin, relaxed slab, and isn't the mean's error. In 173 test designs the innermost atoms alone moved the mean by at most about 0.25 eV.", "bulk_HSE06_and_r2SCAN_edges_seconds_on_16_CPUs": 224, "crystals": ["Si₃N₄ is indexed in P31c, with a = 7.742 Å, c = 5.614 Å, as DFT relaxed it. It started from the Materials Project's entry mp-2245, which PET-MAD relaxed first."], "structure_relaxed_by_PET_MAD": {"cell_angstrom": [[-3.871, 6.705, 0.0], [-11.613, -6.705, 0.0], [0.0, 0.0, 28.563]], "elements": ["N", "N", "N", "N", "N", "N", "Si", "Si", "Si", "Si", "Si", "Si", "N", "N", "N", "N", "Si", "Si", "Si", "Si", "Si", "Si", "N", "N", "N", "N", "N", "N", "N", "N", "N", "N", "N", "N", "Si", "Si", "Si", "Si", "Si", "Si", "N", "N", "N", "N", "Si", "Si", "Si", "Si", "Si", "Si", "N", "N", "N", "N", "N", "N", "N", "N", "N", "N", "N", "N", "Si", "Si", "Si", "Si", "Si", "Si", "N", "N", "N", "N", "Si", "Si", "Si", "Si", "Si", "Si", "N", "N", "N", "N", "N", "N", "N", "N", "N", "N", "N", "N", "Si", "Si", "Si", "Si", "Si", "Si", "N", "N", "N", "N", "Si", "Si", "Si", "Si", "Si", "Si", "N", "N", "N", "N", "N", "N", "Fe", "Fe", "Fe", "Fe", "Fe", "Fe", "Fe", "Fe", "Fe", "Fe", "Fe", "Fe", "Fe", "Fe", "Fe", "Fe", "Fe", "Fe", "Fe", "Fe", "Fe", "Fe", "Fe", "Fe", "Fe", "Fe", "Fe", "Fe", "Fe", "Fe", "Fe", "Fe", "Fe", "Fe", "Fe", "Fe", "Fe", "Fe", "Fe", "Fe", "Fe", "Fe", "Fe", "Fe", "Fe", "Fe", "Fe", "Fe", "Fe", "Fe", "Fe", "Fe", "Fe", "Fe", "Fe", "Fe", "Fe", "Fe", "Fe", "Fe", "Fe", "Fe", "Fe", "Fe", "Fe", "Fe", "Fe", "Fe", "Fe", "Fe", "Fe", "Fe"], "positions_angstrom": [[-5.569, 2.568, 6.002], [-9.44, -4.137, 6.002], [-2.764, 0.285, 5.84], [-10.506, 0.285, 5.84], [-2.72, 3.748, 5.825], [-6.591, -2.956, 5.825], [-1.308, 0.948, 6.092], [-9.05, 0.948, 6.092], [-4.232, 3.606, 6.315], [-8.103, -3.099, 6.315], [-6.131, 0.968, 6.135], [-10.002, -5.737, 6.135], [-11.434, -6.125, 5.5], [-7.563, 0.58, 5.5], [-3.931, -2.194, 6.773], [-11.673, -2.194, 6.773], [-5.474, -2.934, 7.065], [-13.216, -2.934, 7.065], [-3.62, -0.48, 7.026], [-11.362, -0.48, 7.026], [-6.5, 3.534, 7.199], [-10.371, -3.171, 7.199], [-5.12, 4.563, 7.389], [-8.992, -2.142, 7.389], [-8.894, 2.123, 7.353], [-12.765, -4.582, 7.353], [-5.298, 0.027, 7.271], [-13.04, 0.027, 7.271], [-6.613, 2.628, 8.675], [-10.484, -4.077, 8.675], [-6.037, -2.318, 8.635], [-13.779, -2.318, 8.635], [-2.866, -0.332, 8.647], [-10.608, -0.332, 8.647], [-8.056, 1.694, 8.775], [-11.927, -5.011, 8.775], [-6.098, -0.595, 8.722], [-13.84, -0.595, 8.722], [-5.188, 5.599, 8.76], [-9.059, -1.106, 8.76], [-15.472, -0.001, 8.706], [-7.729, -0.001, 8.706], [-3.873, 2.236, 9.574], [-7.744, -4.469, 9.574], [-3.649, 0.549, 9.915], [-11.391, 0.549, 9.915], [-2.522, 3.27, 9.915], [-6.393, -3.435, 9.915], [-5.442, 2.886, 9.915], [-9.313, -3.819, 9.915], [-1.242, 2.114, 10.137], [-8.985, 2.114, 10.137], [-5.29, 0.019, 10.137], [-13.032, 0.019, 10.137], [-5.081, 4.572, 10.137], [-8.952, -2.133, 10.137], [-6.053, 2.319, 11.451], [-9.927, -4.406, 11.438], [-2.834, 0.307, 11.43], [-10.605, 0.33, 11.457], [-2.721, 4.08, 11.446], [-6.572, -2.623, 11.452], [-1.311, 1.124, 11.567], [-9.069, 1.129, 11.575], [-4.187, 4.995, 11.572], [-8.036, -1.699, 11.525], [-6.112, 0.589, 11.562], [-13.845, 0.571, 11.596], [0.004, -0.007, 11.599], [-7.742, 0.008, 11.556], [-7.758, 4.473, 12.398], [-11.623, -2.218, 12.395], [-5.447, -2.891, 12.749], [-13.189, -2.883, 12.719], [-3.639, -0.547, 12.689], [-11.398, -0.534, 12.742], [-6.416, 3.439, 12.722], [-10.279, -3.266, 12.686], [-5.115, 4.579, 12.969], [-8.976, -2.134, 12.867], [-8.98, 2.123, 12.99], [-12.844, -4.577, 12.956], [-5.254, 0.034, 12.953], [-13.03, 0.022, 13.041], [-6.67, 2.619, 14.26], [-10.512, -4.109, 14.202], [-6.022, -2.231, 14.271], [-13.808, -2.273, 14.219], [-2.806, -0.289, 14.193], [-10.463, -0.318, 14.198], [-8.098, 1.656, 14.423], [-11.973, -5.004, 14.405], [-6.031, -0.505, 14.402], [-13.85, -0.585, 14.487], [-5.185, 5.585, 14.39], [-8.958, -1.136, 14.257], [-3.88, 6.712, 14.503], [-7.665, -0.006, 14.363], [-3.879, 2.301, 14.802], [-11.612, 2.218, 14.753], [-3.55, 0.697, 15.395], [-10.784, 0.862, 15.421], [-2.587, 3.329, 15.497], [-7.01, -3.035, 15.426], [-5.42, 2.83, 15.432], [-9.31, -3.975, 15.415], [-1.269, 2.224, 15.782], [-9.121, 1.571, 15.884], [-5.174, 0.044, 15.846], [-13.291, -0.338, 16.153], [-5.18, 4.563, 15.813], [-8.682, -2.279, 15.487], [-5.173, 5.967, 17.355], [-6.304, 8.14, 17.254], [-7.723, 6.137, 17.368], [-8.81, 4.098, 17.589], [-10.332, 2.427, 17.314], [-7.78, 10.629, 17.264], [-9.05, 8.287, 17.311], [-10.156, 6.198, 17.508], [-12.031, 4.598, 17.357], [-13.185, 2.461, 17.598], [-14.47, 0.405, 17.487], [-6.326, 3.942, 17.399], [-11.666, 8.631, 17.418], [-13.231, 6.839, 17.364], [-14.423, 4.728, 17.406], [-15.938, 2.68, 17.519], [-11.887, 0.257, 17.271], [-17.228, 4.976, 17.504], [-3.614, 5.322, 19.064], [-4.916, 7.521, 19.056], [-6.301, 5.398, 19.213], [-7.548, 3.341, 19.251], [-9.198, 1.571, 19.242], [-6.231, 9.784, 19.006], [-7.556, 7.613, 19.196], [-8.84, 5.593, 19.296], [-10.598, 3.92, 19.177], [-11.694, 1.771, 19.168], [-13.199, -0.112, 19.266], [-8.824, 9.814, 19.192], [-10.205, 7.838, 19.217], [-11.872, 6.074, 19.17], [-13.24, 4.104, 19.262], [-14.592, 2.098, 19.264], [-14.525, 6.291, 19.189], [-15.797, 4.31, 19.199], [-4.708, 5.713, 21.045], [-5.998, 7.948, 21.045], [-7.504, 6.086, 21.045], [-9.009, 4.224, 21.045], [-10.514, 2.361, 21.045], [-7.289, 10.183, 21.045], [-8.794, 8.321, 21.045], [-10.299, 6.458, 21.045], [-11.805, 4.596, 21.045], [-13.31, 2.734, 21.045], [-14.816, 0.871, 21.045], [-6.213, 3.851, 21.045], [-11.59, 8.693, 21.045], [-13.095, 6.831, 21.045], [-14.601, 4.968, 21.045], [-16.106, 3.106, 21.045], [-12.02, 0.498, 21.045], [-17.396, 5.341, 21.045], [-3.31, 5.527, 23.063], [-4.6, 7.762, 23.063], [-6.106, 5.9, 23.063], [-7.611, 4.037, 23.063], [-9.117, 2.175, 23.063], [-5.891, 9.997, 23.063], [-7.396, 8.135, 23.063], [-8.902, 6.272, 23.063], [-10.407, 4.41, 23.063], [-11.912, 2.547, 23.063], [-13.418, 0.685, 23.063], [-8.686, 10.37, 23.063], [-10.192, 8.507, 23.063], [-11.697, 6.645, 23.063], [-13.203, 4.782, 23.063], [-14.708, 2.92, 23.063], [-14.493, 7.017, 23.063], [-15.998, 5.155, 23.063]]}, "structure_relaxed_by_DFT": {"cell_angstrom": [[-3.871, 6.705, 0.0], [-11.613, -6.705, 0.0], [0.0, 0.0, 28.563]], "elements": ["N", "N", "N", "N", "N", "N", "Si", "Si", "Si", "Si", "Si", "Si", "N", "N", "N", "N", "Si", "Si", "Si", "Si", "Si", "Si", "N", "N", "N", "N", "N", "N", "N", "N", "N", "N", "N", "N", "Si", "Si", "Si", "Si", "Si", "Si", "N", "N", "N", "N", "Si", "Si", "Si", "Si", "Si", "Si", "N", "N", "N", "N", "N", "N", "N", "N", "N", "N", "N", "N", "Si", "Si", "Si", "Si", "Si", "Si", "N", "N", "N", "N", "Si", "Si", "Si", "Si", "Si", "Si", "N", "N", "N", "N", "N", "N", "N", "N", "N", "N", "N", "N", "Si", "Si", "Si", "Si", "Si", "Si", "N", "N", "N", "N", "Si", "Si", "Si", "Si", "Si", "Si", "N", "N", "N", "N", "N", "N", "Fe", "Fe", "Fe", "Fe", "Fe", "Fe", "Fe", "Fe", "Fe", "Fe", "Fe", "Fe", "Fe", "Fe", "Fe", "Fe", "Fe", "Fe", "Fe", "Fe", "Fe", "Fe", "Fe", "Fe", "Fe", "Fe", "Fe", "Fe", "Fe", "Fe", "Fe", "Fe", "Fe", "Fe", "Fe", "Fe", "Fe", "Fe", "Fe", "Fe", "Fe", "Fe", "Fe", "Fe", "Fe", "Fe", "Fe", "Fe", "Fe", "Fe", "Fe", "Fe", "Fe", "Fe", "Fe", "Fe", "Fe", "Fe", "Fe", "Fe", "Fe", "Fe", "Fe", "Fe", "Fe", "Fe", "Fe", "Fe", "Fe", "Fe", "Fe", "Fe"], "positions_angstrom": [[-5.569, 2.568, 6.002], [-9.44, -4.137, 6.002], [-2.764, 0.285, 5.84], [-10.506, 0.285, 5.84], [-2.72, 3.748, 5.825], [-6.591, -2.956, 5.825], [-1.308, 0.948, 6.092], [-9.05, 0.948, 6.092], [-4.232, 3.606, 6.315], [-8.103, -3.099, 6.315], [-6.131, 0.968, 6.135], [-10.002, -5.737, 6.135], [-11.434, -6.125, 5.5], [-7.563, 0.58, 5.5], [-3.931, -2.194, 6.773], [-11.673, -2.194, 6.773], [-5.474, -2.934, 7.065], [-13.216, -2.934, 7.065], [-3.62, -0.48, 7.026], [-11.362, -0.48, 7.026], [-6.5, 3.534, 7.199], [-10.371, -3.171, 7.199], [-5.12, 4.563, 7.389], [-8.992, -2.142, 7.389], [-8.894, 2.123, 7.353], [-12.765, -4.582, 7.353], [-5.298, 0.027, 7.271], [-13.04, 0.027, 7.271], [-6.613, 2.628, 8.675], [-10.484, -4.077, 8.675], [-6.037, -2.318, 8.635], [-13.779, -2.318, 8.635], [-2.866, -0.332, 8.647], [-10.608, -0.332, 8.647], [-8.056, 1.694, 8.775], [-11.927, -5.011, 8.775], [-6.098, -0.595, 8.722], [-13.84, -0.595, 8.722], [-5.188, 5.599, 8.76], [-9.059, -1.106, 8.76], [-15.472, -0.001, 8.706], [-7.729, -0.001, 8.706], [-3.873, 2.236, 9.574], [-7.744, -4.469, 9.574], [-3.649, 0.549, 9.915], [-11.391, 0.549, 9.915], [-2.522, 3.27, 9.915], [-6.393, -3.435, 9.915], [-5.442, 2.886, 9.915], [-9.313, -3.819, 9.915], [-1.242, 2.114, 10.137], [-8.985, 2.114, 10.137], [-5.29, 0.019, 10.137], [-13.032, 0.019, 10.137], [-5.081, 4.572, 10.137], [-8.952, -2.133, 10.137], [-6.06, 2.321, 11.447], [-9.93, -4.402, 11.439], [-2.831, 0.304, 11.425], [-10.604, 0.324, 11.459], [-2.718, 4.089, 11.442], [-6.566, -2.62, 11.44], [-1.309, 1.126, 11.56], [-9.069, 1.123, 11.566], [-4.192, 4.999, 11.572], [-8.033, -1.704, 11.525], [-6.114, 0.59, 11.558], [-13.84, 0.572, 11.59], [0.006, -0.003, 11.581], [-7.743, 0.004, 11.549], [-7.755, 4.481, 12.422], [-11.608, -2.213, 12.425], [-5.445, -2.9, 12.739], [-13.182, -2.871, 12.714], [-3.641, -0.53, 12.698], [-11.388, -0.528, 12.764], [-6.413, 3.44, 12.729], [-10.266, -3.273, 12.711], [-5.122, 4.586, 12.966], [-8.956, -2.152, 12.873], [-8.971, 2.117, 12.968], [-12.84, -4.561, 12.933], [-5.253, 0.044, 12.943], [-13.022, 0.024, 13.025], [-6.648, 2.599, 14.251], [-10.485, -4.113, 14.226], [-6.059, -2.258, 14.23], [-13.821, -2.272, 14.213], [-2.823, -0.212, 14.188], [-10.442, -0.321, 14.224], [-8.089, 1.645, 14.403], [-11.966, -5.006, 14.369], [-6.01, -0.527, 14.389], [-13.87, -0.555, 14.47], [-5.224, 5.602, 14.389], [-8.933, -1.161, 14.266], [-3.906, 6.711, 14.427], [-7.646, -0.021, 14.354], [-3.907, 2.333, 15.287], [-11.621, 2.169, 15.098], [-3.567, 0.61, 15.52], [-10.656, 0.804, 15.522], [-2.46, 3.379, 15.55], [-6.99, -2.995, 15.476], [-5.546, 2.934, 15.54], [-9.382, -3.934, 15.56], [-1.271, 2.13, 15.746], [-9.088, 1.643, 15.836], [-5.177, -0.068, 15.848], [-13.397, -0.17, 16.078], [-5.288, 4.623, 15.796], [-8.663, -2.273, 15.518], [-4.876, 5.65, 17.442], [-6.075, 7.835, 17.432], [-7.712, 6.077, 17.54], [-9.231, 4.232, 17.437], [-10.755, 2.417, 17.552], [-7.526, 10.122, 17.557], [-9.094, 8.295, 17.49], [-10.513, 6.434, 17.403], [-12.057, 4.572, 17.496], [-13.587, 2.681, 17.782], [-14.794, 0.712, 17.312], [-6.462, 3.88, 17.546], [-11.779, 8.709, 17.443], [-13.257, 6.853, 17.5], [-14.731, 4.944, 17.514], [-16.126, 2.99, 17.426], [-12.137, 0.401, 17.416], [-17.491, 5.131, 17.429], [-3.451, 5.492, 19.487], [-4.72, 7.707, 19.43], [-6.266, 5.894, 19.51], [-7.813, 4.046, 19.507], [-9.286, 2.164, 19.514], [-6.039, 9.947, 19.479], [-7.567, 8.114, 19.472], [-9.1, 6.278, 19.504], [-10.586, 4.412, 19.499], [-12.069, 2.533, 19.571], [-13.574, 0.647, 19.484], [-8.865, 10.363, 19.522], [-10.392, 8.518, 19.507], [-11.867, 6.632, 19.49], [-13.385, 4.775, 19.541], [-14.917, 2.912, 19.597], [-14.671, 7.003, 19.498], [-16.169, 5.125, 19.506], [-4.879, 5.71, 21.527], [-6.169, 7.945, 21.527], [-7.675, 6.082, 21.527], [-9.18, 4.22, 21.527], [-10.685, 2.357, 21.527], [-7.46, 10.18, 21.527], [-8.965, 8.317, 21.527], [-10.47, 6.455, 21.527], [-11.976, 4.592, 21.527], [-13.481, 2.73, 21.527], [-14.987, 0.867, 21.527], [-6.384, 3.847, 21.527], [-11.761, 8.69, 21.527], [-13.266, 6.827, 21.527], [-14.772, 4.965, 21.527], [-16.277, 3.102, 21.527], [-12.191, 0.495, 21.527], [-17.567, 5.337, 21.527], [-3.481, 5.524, 23.545], [-4.771, 7.758, 23.545], [-6.277, 5.896, 23.545], [-7.782, 4.034, 23.545], [-9.288, 2.171, 23.545], [-6.062, 9.993, 23.545], [-7.567, 8.131, 23.545], [-9.072, 6.268, 23.545], [-10.578, 4.406, 23.545], [-12.083, 2.544, 23.545], [-13.589, 0.681, 23.545], [-8.857, 10.366, 23.545], [-10.363, 8.503, 23.545], [-11.868, 6.641, 23.545], [-13.374, 4.778, 23.545], [-14.879, 2.916, 23.545], [-14.664, 7.013, 23.545], [-16.169, 5.151, 23.545]]}, "notes_on_the_results": {"warnings": ["The ceramic's top, from which the height is taken, is at its highest N, and 0.50 Å above the bare face's. Of the atoms in its outer 1 Å, 7 of 10 N have risen by 0.17 to 1.27 Å, 6 of 6 Si have risen by 0.48 to 0.56 Å and 2 of 10 N have sunk by 0.18 to 0.25 Å. The rest have kept their heights within 0.1 Å.", "Relaxed from where they part, the two sides would give 2.91 J/m². The work to part is less, since a side lies lower when it's relaxed as it was first made."]}, "run_times": ["search of a film's placings with PET-MAD (184 atoms): 277 s on 16 vCPUs (AMD EPYC).", "r²SCAN+rVV10 relaxation of a slab (184 atoms): 1,600 s on 60 vCPUs (Intel Xeon).", "r²SCAN+rVV10 relaxation of a slab, 4 runs (72 to 112 atoms): 98 to 1,036 s each on 16 vCPUs (AMD EPYC, Intel Xeon).", "r²SCAN+rVV10 levels of a slab (184 atoms): 161 s on 60 vCPUs (Intel Xeon)."]}